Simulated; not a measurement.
{"film": "amorphous In–Ga–Zn oxide (In:Ga:Zn = 2:3:1)", "defect": "one H in an oxygen vacancy", "method": "Plane-wave PAW DFT in VASP 6.6.1, with the potentials In_d, Ga_d_GW, Zn, O and H, at 450 eV, in a periodic amorphous cell of about 72 metal atoms, made self-consistent at the one k-point (¼, ¼, ¼). Each run begins with a rough one in PBEsol, which in a charged cell gives a BRMIX warning, as it starts from neutral atoms. Every run is a single point at a structure that r²SCAN relaxed in our DFT code, in a cell that a learned potential had quenched. A defect's structure is a minimum from a search about one site. It needn't be the lowest there, nor its charge the stable one. The cell has one defect for about 100 O, and a uniform background cancels any charge. Its O are matched to the perfect film's by the least movement, which also names any vacant site, and a distance from the defect is from the nearest of that site and its H. r²SCAN and LAK are meta-GGAs, and HSE06 is a screened hybrid. A hyperfine coupling, as ESR or ENDOR sees it, is between the cell's one unpaired electron and a nucleus, with the atoms at rest, scalar relativity and no spin–orbit coupling. It has an isotropic (Fermi contact) part and a dipolar one, and its principal values include both. The core's polarisation is included for O, and left out for the metals. The nuclear g-factors are 5.586 for ¹H, −0.758 for ¹⁷O, 1.231 for ¹¹⁵In, 1.344 for ⁶⁹Ga and 0.350 for ⁶⁷Zn, from PySCF's table. An atom's spin is that within its own sphere, so the atoms' spins add up to less than one, and H's small sphere holds only about 37% of a neutral H atom's. The spread is the share of the atoms over which the spin lies, by the participation ratio of their spins' sizes. The pattern's standard deviation is that in field of all the ESR lines together, resolved splittings included, from the couplings of all the cell's In, Ga and H, taken as those isotopes, over all directions, at a g of 2 and in a much greater field. It isn't one line's width, and where one nucleus gives most of it, ESR may see separate lines. In, Ga and Zn count as bonded to O within 2.65, 2.35 and 2.5 Å, and to H within 2.45, 2.2 and 2.25, and H to O within 1.3.", "film's_making": "The film is modelled by 8 cubic, periodic and stoichiometric cells of 174 atoms, with no surface and no hydrogen of their own. A learned potential cooled each from a melt, at 10 K/ps from 1,900 to 700 K, at no pressure. r²SCAN relaxed the cells to zero pressure, though a cube keeps a shear stress of about 1 GPa, and aged them: it put a vacancy (neutral, and +2) or a proton at each O, or a hydride beside each metal atom, relaxed, undid that and relaxed again, and kept any form that was over 0.04 eV lower with no O–O or metal–metal bond. A wider search can still find lower ones. A sputtered or ALD film isn't made so, and its structure may differ.", "known_errors": "Such a form is almost never the stable one, and many sites have none. Of about 2,100, 99% lay over the mean of the two neighbouring charges in HSE06, and a neutral H atom by 1.7 to 3.2 eV. In eight small radicals in r²SCAN, each element's largest principal values were on average within 3% of those of PySCF with all electrons. In another, whose spin lies in a p orbital of O, r²SCAN's isotropic part there was 50% too large, and HSE06's 4%. At a Zn with spin in its d shell, the core's term that is left out can exceed the isotropic coupling. In six defects' cells in r²SCAN, four k-points moved the largest isotropic coupling by at most 3%, though in three the gap closed, so a larger cell, which wasn't tried, might not hold the electron so. LAK's and HSE06's values are at r²SCAN's structure, and would differ at their own. No second code has repeated a film.", "lab_check": "Against the largest principal values at ten nuclei, of interstitial Zn in ZnSe, H in CaF₂, muonium in MgO and the radicals ZnH, GaO and InO, HSE06's median miss was 5%, with eight within 30%, which passes our bars of 15% and three quarters. r²SCAN's was 5%, and LAK's 6%. But the only Ga and In among them, in GaO and InO, were 46 and 68% too small in HSE06, 30 and 44% in r²SCAN, and 10 and 12% in LAK. We found no measured coupling of a vacancy, or in a film.", "series": "Hyperfine couplings: single H atoms in oxygen vacancies in amorphous In–Ga–Zn oxide (In:Ga:Zn = 2:3:1)", "cell": {"name": "cell 2, site 117", "atoms_with_no_defect": "In24 Ga36 Zn12 O102", "side_Å": 12.98, "film's_density_g/cm³": 5.81}, "charge": "0", "hydrogen_is": "H on metal", "metals_about_the_vacant_site_in_the_perfect_film": "InGa2", "atoms_within_4_Å_of_the_defect_or_described_below,_by_their_numbers_in_this_cell,_xyz_in_Å": "the vacant site: -0.10 0.44 -0.16; H 173: 0.00 0.00 0.00; Ga 29: -0.21 -1.11 -1.16; Ga 45: -1.18 0.54 1.49; O 85: -2.28 1.28 0.18; In 7: -1.44 1.84 -1.72; O 123: -1.56 -0.24 -2.17; O 129: 0.47 0.85 2.39; In 20: 1.66 2.39 -0.31; O 107: -1.72 -1.18 1.78; O 135: 2.70 -0.27 0.68; O 79: -0.21 3.19 -0.79; O 114: 1.38 -1.45 -1.99; O 96: -0.89 -2.67 -0.58; O 102: 1.95 1.32 -2.05; O 92: 1.05 -1.97 2.31; Ga 55: 2.82 -1.38 -0.82; Ga 41: 2.09 -0.44 2.46; In 13: -0.73 -3.08 1.45; Zn 60: -3.52 -0.35 -1.58; O 104: -2.06 1.23 3.10; O 106: -0.57 2.04 -3.67; Ga 46: 1.50 2.47 2.80; In 16: -0.48 4.69 3.32; In 0: 4.67 1.36 4.01; O 83: 2.96 3.91 0.39", "about_this_form": ["A wider search in r²SCAN has since found a lower form at this site and charge.", "In r²SCAN this form's highest filled level lies over the conduction edge or within 0.3 eV of it, so in a larger cell the band may take its electrons."], "electrons": "one more than O²⁻, OH⁻, H⁻ and H₂ need", "spin's_spread": {"r²SCAN": 0.058, "LAK": 0.044, "HSE06": 0.034}, "atom_with_the_most_spin_in_its_sphere": {"r²SCAN": "In 20", "LAK": "In 20", "HSE06": "In 20"}, "nuclei,_which_are_any_H_and_the_atoms_with_the_most_spin_or_contact_density": [{"nucleus": "¹H of atom 173", "neighbours_(and_how_many_O_each_metal_has)": "Ga at 1.62 Å (3 O), Ga at 1.98 Å (4 O); nearest O at 2.58 and 2.62 Å", "spin_in_s,_p_and_d": {"r²SCAN": "0.004 0.000 0.000", "LAK": "0.004 0.001 0.000", "HSE06": "0.003 0.001 0.000"}, "isotropic_coupling_MHz": {"r²SCAN": 16.6, "LAK": 15.3, "HSE06": 13.4}, "principal_values_MHz": {"r²SCAN": [14.3, 14.6, 21.0], "LAK": [12.7, 13.0, 20.2], "HSE06": [10.4, 10.7, 19.0]}}, {"nucleus": "¹¹⁵In of atom 20", "neighbours": "O at 2.07, 2.09 and 2.12 Å; nearest metal Ga at 3.09 Å", "from_the_defect_Å": 2.63, "in_the_perfect_film": "O at 2.11, 2.12, 2.14, 2.15 and 2.21 Å; nearest metal Ga at 3.11 Å", "moved_from_there_Å": 1.86, "spin_in_s,_p_and_d": {"r²SCAN": "0.152 0.049 0.002", "LAK": "0.176 0.062 -0.001", "HSE06": "0.200 0.056 0.005"}, "isotropic_coupling_MHz": {"r²SCAN": 4943, "LAK": 5535, "HSE06": 5868}, "principal_values_MHz": {"r²SCAN": [4893, 4894, 5044], "LAK": [5469, 5470, 5665], "HSE06": [5804, 5806, 5993]}}, {"nucleus": "¹⁷O of atom 83", "neighbours_(and_how_many_O_each_metal_has)": "Ga at 1.85 Å (4 O), Ga at 1.85 Å (5 O), In at 2.12 Å (3 O)", "from_the_defect_Å": 4.66, "in_the_perfect_film": "Ga at 1.85 Å (5 O), Ga at 1.87 Å (4 O), In at 2.14 Å (5 O)", "moved_from_there_Å": 0.43, "spin_in_s,_p_and_d": {"r²SCAN": "0.009 0.038 0.000", "LAK": "0.009 0.042 0.000", "HSE06": "0.011 0.042 0.000"}, "isotropic_coupling_MHz": {"r²SCAN": -82, "LAK": -85, "HSE06": -95}, "principal_values_MHz": {"r²SCAN": [-74, -74, -97], "LAK": [-76, -77, -100], "HSE06": [-86, -87, -113]}}, {"nucleus": "¹⁷O of atom 102", "neighbours_(and_how_many_O_each_metal_has)": "Ga at 1.89 Å (5 O), Zn at 1.99 Å (5 O), In at 2.07 Å (3 O)", "from_the_defect_Å": 2.92, "in_the_perfect_film": "Ga at 1.83 Å (4 O), Zn at 1.99 Å (5 O), In at 2.12 Å (5 O)", "moved_from_there_Å": 0.2, "spin_in_s,_p_and_d": {"r²SCAN": "0.007 0.031 0.000", "LAK": "0.007 0.035 0.000", "HSE06": "0.008 0.035 0.000"}, "isotropic_coupling_MHz": {"r²SCAN": -60.3, "LAK": -61.5, "HSE06": -70.9}, "principal_values_MHz": {"r²SCAN": [-53.5, -54.3, -73.1], "LAK": [-54.4, -55.1, -74.9], "HSE06": [-63.1, -63.6, -86.0]}}, {"nucleus": "¹¹⁵In of atom 16", "neighbours": "O at 2.08, 2.10, 2.13, 2.19 and 2.31 Å; nearest metal Ga at 3.03 Å", "from_the_defect_Å": 5.51, "in_the_perfect_film": "O at 2.07, 2.08, 2.10, 2.21 and 2.28 Å; nearest metal Ga at 3.01 Å", "moved_from_there_Å": 0.11, "spin_in_s,_p_and_d": {"r²SCAN": "0.011 0.002 0.000", "LAK": "0.011 0.002 0.000", "HSE06": "0.011 0.002 0.000"}, "isotropic_coupling_MHz": {"r²SCAN": 356, "LAK": 302, "HSE06": 323}, "principal_values_MHz": {"r²SCAN": [354, 354, 360], "LAK": [299, 300, 307], "HSE06": [320, 320, 328]}}, {"nucleus": "¹¹⁵In of atom 0", "neighbours": "O at 2.09, 2.14, 2.15, 2.17 and 2.17 Å; nearest metal Zn at 3.09 Å", "from_the_defect_Å": 6.31, "in_the_perfect_film": "O at 2.11, 2.13, 2.14, 2.14 and 2.21 Å; nearest metal Zn at 2.98 Å", "moved_from_there_Å": 0.1, "spin_in_s,_p_and_d": {"r²SCAN": "0.007 0.001 0.000", "LAK": "0.006 0.001 0.000", "HSE06": "0.006 0.001 0.000"}, "isotropic_coupling_MHz": {"r²SCAN": 232, "LAK": 182, "HSE06": 185}, "principal_values_MHz": {"r²SCAN": [231, 232, 234], "LAK": [181, 181, 183], "HSE06": [184, 184, 187]}}, {"nucleus": "¹¹⁵In of atom 7", "neighbours": "O at 2.05, 2.09, 2.13, 2.15 and 2.16 Å; nearest metal Zn at 3.03 Å", "from_the_defect_Å": 2.49, "in_the_perfect_film": "O at 2.05, 2.12, 2.15, 2.21, 2.25 and 2.27 Å; nearest metal Zn at 2.94 Å", "moved_from_there_Å": 0.3, "spin_in_s,_p_and_d": {"r²SCAN": "0.005 0.001 0.000", "LAK": "0.004 0.000 0.000", "HSE06": "0.005 0.001 0.000"}, "isotropic_coupling_MHz": {"r²SCAN": 167, "LAK": 128, "HSE06": 153}, "principal_values_MHz": {"r²SCAN": [166, 166, 169], "LAK": [127, 127, 130], "HSE06": [152, 152, 155]}}], "ESR_pattern's_standard_deviation_mT": {"whole": {"r²SCAN": 510.9, "LAK": 570.0, "HSE06": 604.1}, "without_the_nucleus_that_adds_most": {"r²SCAN": 60.4, "LAK": 47.5, "HSE06": 48.6}}, "run_times": ["r²SCAN single point with spin, and hyperfine couplings, in VASP (174 atoms): 2,905 s on 16 vCPUs (AMD EPYC).", "LAK single point with spin, and hyperfine couplings, in VASP (174 atoms): 2,761 s on 16 vCPUs (AMD EPYC).", "HSE06 single point with spin, and hyperfine couplings, in VASP (174 atoms): 4,869 s on 32 vCPUs (AMD EPYC)."]}